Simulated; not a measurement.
{"formula": "In2AlCrS6", "space_group": "C2/c", "property": "dielectric response", "method": {"name": "r²SCAN finite displacements for the vibrations and the Born charges, by forces and Berry phases, and PBEsol+U (U = 2.8 eV on Cr) perturbation theory for the electronic permittivity, at 0 K, in its magnetic order", "program": "dft", "known_error": "In our tests on magnetic insulators, nearly all with a U, PBEsol's electronic permittivity on its own structures was typically 17% above the measured one (17 crystals, whose mean errors ran from 5 to 40%), and in CrN, where it stood in as it does here, both permittivities were about 35% above those of one measured film."}, "notes": ["The indices and the reflectance, at normal incidence, hold well below the gap and above the vibrations, and the polarisability is by Clausius and Mossotti's relation. A single permittivity is a mean over directions, and the single index and the reflectance follow from the mean electronic permittivity. The principal indices are listed lowest first, and the birefringence is their spread.", "Tensors have x along a and y in the plane of a and b, and a Born tensor is that of the atom at its site's listed position, with a row for each direction of the field. An element's sites are numbered in the structure's order.", "The listed frequencies are harmonic, at Γ and transverse, with each degenerate set given once. Stability away from Γ wasn't calculated.", "The remaining notes are on the crystal's structure and ground state.", "r²SCAN can choose the wrong magnetic order, or give one to a crystal that really has none."], "caution": "Some of these results are doubtful; see the notes after them.", "structure": {"cell": {"a": 12.05, "b": 11.002, "c": 6.384, "beta": 99.16}, "sites": [["In", "8f", 0.1826, 0.0991, 0.2923], ["Al", "4e", 0, 0.7507, 0.25], ["Cr", "4e", 0, 0.416, 0.25], ["S", "8f", 0.1041, 0.4158, 0.6128], ["S", "8f", 0.1145, 0.2775, 0.0875], ["S", "8f", 0.1266, 0.1018, 0.6431]], "relaxed_in": "r²SCAN", "starting_structure": "a calculated one from the Alexandria database"}, "values": {"static_permittivity": 16.9, "electronic_permittivity": 8.64, "ionic_permittivity": 8.26, "refractive_index": 2.94, "principal_refractive_indices": [2.859, 2.971, 2.987], "birefringence": 0.127, "reflectance_below_the_gap": 0.242, "electronic_polarisability_Å3_per_formula_unit": 35.8, "static_permittivity_tensor": [[22.2, 0, 3.5], [0, 14.1, 0], [3.5, 0, 14.5]], "electronic_permittivity_tensor": [[8.2, 0, 0.13], [0, 8.92, 0], [0.13, 0, 8.8]], "born_charges_e": [{"site": "In", "mean": 3.16, "tensor": [[3.41, -0.35, 0.33], [-0.07, 3.12, -0.25], [0.24, 0.08, 2.95]]}, {"site": "Al", "mean": 3.34, "tensor": [[2.95, 0, -0.55], [0, 3.65, 0], [-0.1, 0, 3.42]]}, {"site": "Cr", "mean": 2.3, "tensor": [[1.42, 0, -0.47], [0, 2.58, 0], [-0.45, 0, 2.89]]}, {"site": "S1", "mean": -1.98, "tensor": [[-2.24, 0.36, -0.26], [0.29, -1.75, -0.04], [-0.32, -0.12, -1.95]]}, {"site": "S2", "mean": -1.83, "tensor": [[-1.43, 0.75, -0.16], [0.82, -2.06, -0.02], [-0.14, -0.12, -2.01]]}, {"site": "S3", "mean": -2.16, "tensor": [[-1.92, 0.81, 0.61], [0.8, -2.43, 0.14], [0.5, 0.29, -2.15]]}], "infrared_active_frequencies_cm-1": [53, 72, 78, 89, 113, 121, 132, 158, 183, 190, 229, 242, 242, 261, 264, 283, 299, 307, 321, 325, 337, 345, 345, 349, 370, 381, 390], "permittivity_that_each_adds": [3.63, 0.33, 0.32, 0.02, 0.22, 0.03, 0.35, 0.07, 0.15, 0.01, 0.0, 0.02, 0.1, 0.01, 0.0, 0.24, 0.17, 0.44, 0.2, 0.98, 0.05, 0.2, 0.36, 0.04, 0.16, 0.02, 0.17], "other_optical_frequencies_cm-1": [58, 64, 85, 88, 92, 96, 105, 117, 131, 166, 182, 187, 206, 222, 233, 245, 260, 269, 276, 305, 316, 319, 325, 335, 347, 348, 351, 365, 381, 385], "highest_polar_longitudinal_frequency_cm-1": 410}, "ground_state": {"method": "r²SCAN", "program": "dft", "energy_above_hull_meV_per_atom": 62, "magnetic_order": "antiferromagnetic"}, "notes_on_the_results": {"notes": ["Perturbation theory here doesn't take r²SCAN with spin, so the electronic permittivity is PBEsol+U's, on the same structure. HSE06 gave no electronic permittivity. The response to a field didn't converge with the k-points of our usual mesh, and no finer one was run. So PBEsol stood in for HSE06, with a U of 2.8 eV on Cr. In our tests PBEsol+U's value was 8 to 34% above HSE06's in seven magnets, and 81% in one with a narrow gap, so it doesn't compare well with another crystal's in HSE06.", "Of the 8.26 that the ions add to the mean permittivity, 3.63 comes from the vibration at 53 cm⁻¹ (kinetic energy 75% S and 25% In) and 0.98 from that at 325 cm⁻¹ (52% S and 32% Al). The polar vibrations' mean frequency, weighted by what each adds and taken over inverse squares, is 75 cm⁻¹.", "The lowest optical vibration's kinetic energy is 75% S and 25% In, and the highest one's 71% S and 24% Al.", "With so narrow a gap the electronic permittivity can be far off.", "The structure's symmetry forbids piezoelectricity.", "For comparison, the crystal was relaxed again and calculated wholly in PBEsol, with a U of 2.8 eV on Cr. Its volume there is 1.9% smaller. Its gap on the k-mesh is then 1.00 eV. That gives a mean electronic permittivity of 8.69 and a static one of 18.5, with the lowest vibration at 41 cm⁻¹. That relaxation, and any run in PBEsol with phonons or Berry phases, count in this record's times, but not in its values.", "A separate calculation in HSE06, on the structure that is given, and free to go on to a finer k-mesh, gave a mean electronic permittivity of 6.80.", "The remaining notes are on the crystal's structure and ground state.", "Without a U, the gap in r²SCAN of a compound with moments on an open d shell can be several times too narrow."]}, "run_times": {"this_property": ["r²SCAN finite-difference Γ-point phonons with their ground state (40 atoms, 20 k-points, spin-polarised): 17 min on 16 vCPUs (Intel Xeon).", "r²SCAN single point with Berry-phase polarisation, 31 runs (40 atoms, 45 k-points, spin-polarised): 19 s to 2.8 min each on 16 vCPUs (Intel Xeon), summing to 43 min.", "HSE06 single point (40 atoms, 6 k-points, spin-polarised): 46 s on 16 vCPUs (Intel Xeon).", "HSE06 DFPT permittivity and Born charges with their ground state (40 atoms, 6 k-points, spin-polarised): 86 min on 32 vCPUs (Intel Xeon).", "PBEsol+U single point, 3 runs (40 atoms, spin-polarised): from 16 s (12 k-points) to 41 s (54 k-points) on 16 vCPUs (Intel Xeon), summing to 79 s.", "PBEsol+U single point with band energies, 6 runs (40 atoms, 54 k-points, spin-polarised): from 38 s (bands at 17 k-points) to 2.4 min (bands at 67 k-points) on 16 vCPUs (Intel Xeon), summing to 6.3 min.", "PBEsol+U DFPT permittivity and Born charges with their ground state (40 atoms, 45 k-points, further k-points of its own for the field's response, spin-polarised): 5.5 min on 16 vCPUs (Intel Xeon).", "PBEsol+U relaxation (40 atoms, 24 k-points, spin-polarised, 6 steps): 23 s on 16 vCPUs (Intel Xeon).", "PBEsol+U DFPT Γ-point phonons, permittivity and Born charges with their ground state (40 atoms, 45 k-points, further k-points of its own for the field's response, spin-polarised): 12 min on 16 vCPUs (Intel Xeon).", "PBEsol+U DFPT Γ-point phonons with their ground state (40 atoms, 108 k-points, spin-polarised): 26 min on 16 vCPUs (Intel Xeon).", "Together these used 76 vCPU-hours."]}}